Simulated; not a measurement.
{"formula": "SrIr", "space_group": "P6_3/mmc", "property": "magnetic ground state among collinear orders", "method": {"name": "r²SCAN+rVV10", "program": "dft", "known_error": "On metals with no moment on V to Ni or in an f shell in our tests, it told rightly whether a magnet has a net moment or is an antiferromagnet in 4 of 7, gave moments to 7 of 18 that have no magnetic order, and made weak magnets' moments several times too large. Its competing phases and elements may have used any of our builds. Put on one zero, their energies agreed within 0.13 meV per atom in nine of ten, but about one magnetic run in fifty ended in another state."}, "notes": ["The moments are spins alone, and a site's is that within a sphere whose radius is about 0.4 of its atom's shortest bond.", "A label such as Ir1 counts that element's sites, in the structure's order.", "The values with spin–orbit coupling rest on a further run, with no atom moved and the spins started along c. All the others leave it out.", "The magnetic orders were compared without spin–orbit coupling, which is strong on Ir, and can change which is lowest.", "r²SCAN+rVV10 can give a metal moments that are too large, or that the real one lacks, and can choose the wrong order."], "caution": "Some of these results are doubtful; see the notes after them.", "structure": {"cell": {"a": 4.31, "c": 16.382}, "sites": [["Sr", "4f", "1/3", "2/3", 0.6264], ["Ir", "2b", 0, 0, 0.25], ["Ir", "2c", "1/3", "2/3", 0.25]], "relaxed_in": "r²SCAN+rVV10", "starting_structure": "a calculated one from the Alexandria database"}, "values": {"magnetic_order": "antiferromagnetic", "kind_of_order_is_decided_in_this_method": true, "net_moment_μB_per_formula_unit": 0.0, "site_moments_μB": {"Ir1": [0.59, -0.59], "Ir2": [0.59, -0.59]}, "with_spin_orbit": {"sizes_of_spin_moments_μB": {"Ir": 0.56}}, "without_it_on_the_same_k_points": {"sizes_of_spin_moments_μB": {"Ir": 0.63}}, "list_of_orders": [{"order": "the ground state's order (spins opposed in none of the Ir1–Ir2 pairs at 2.49 Å, none of the Ir2–Ir2 pairs at 4.31 Å and all of the Ir1–Ir1 pairs at 8.19 Å)", "energy_meV_per_magnetic_atom": -3.2}, {"order": "spins opposed in none of the Ir1–Ir2 pairs at 2.49 Å, none of the Ir2–Ir2 pairs at 4.31 Å and half of the Ir1–Ir1 pairs at 8.19 Å", "energy_meV_per_magnetic_atom": -1.7}, {"order": "parallel spins", "energy_meV_per_magnetic_atom": 0}]}, "ground_state": {"method": "r²SCAN+rVV10", "program": "dft", "energy_above_hull_meV_per_atom": 42}, "notes_on_the_results": {"notes": ["By their coarse meshes of k-points, the list's energies can be several meV off.", "The crystal lies 42 meV per atom above another structure of this formula, one built by analogy with a form of CaIr, in space group P6_3/mmc too but with its atoms arranged differently.", "Spins are parallel out to 7.46 Å, and opposed in all of the Ir1–Ir1 pairs at 8.19 Å and in all of the Ir1–Ir2 pairs at 8.56 Å. The spins form alternating (001) layers, 8.2 Å apart.", "This is the lowest state found from 16 collinear starts. The list's distances and energies, per Ir, are from rougher runs with fewer k-points, on the structure relaxed from parallel spins. With the two compared states relaxed and with the full k-points, this state lies 5.0 meV per Ir below parallel spins. The list leaves out further states, from +13.7 up."]}}